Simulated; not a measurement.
{"formula": "La4SbN2", "space_group": "Cmcm", "property": "relaxed structure and formation energy", "method": {"name": "r²SCAN", "program": "dft", "known_error": "On compounds other than oxides and halides in our tests, it missed measured formation enthalpies by 0.06 eV per atom and volumes by 1.6% on average. Its competing phases and elements may have used any of our builds. Put on one zero, their energies agreed within 0.13 meV per atom in nine of ten, but about one magnetic run in fifty ended in another state."}, "notes": ["A learned potential took the relaxation's first steps, and DFT finished it. No distortion of lower symmetry was looked for, except any that an order of spins or orbitals brings, so the crystal may be unstable against one.", "The states at the Fermi level are averaged over about 0.1 eV.", "A label such as La1 counts that element's sites, in the structure's order.", "The formation energy is relative to double hcp La, rhombohedral Sb and N₂ molecules.", "Our list of phases has no other structure of this formula, so none was compared."], "structure": {"cell": {"a": 4.061, "b": 12.801, "c": 13.232}, "sites": [["La", "4a", 0, 0, 0], ["La", "4c", 0, 0.4142, 0.25], ["La", "8f", 0, 0.2641, 0.6015], ["Sb", "4c", 0, 0.1054, 0.25], ["N", "8f", 0, 0.3612, 0.0588]], "relaxed_in": "r²SCAN", "before_relaxation": {"source": "a calculated one from the Alexandria database", "space_group": "Cmcm", "cell": {"a": 4.055, "b": 12.815, "c": 13.144}, "sites": [["La", "4a", 0, 0, 0], ["La", "4c", 0, 0.4128, 0.25], ["La", "8f", 0, 0.2653, 0.6022], ["Sb", "4c", 0, 0.1032, 0.25], ["N", "8f", 0, 0.3598, 0.0587]]}}, "values": {"formation_energy_eV_per_atom": -1.268, "energy_above_hull_meV_per_atom": 85, "cohesive_energy_eV_per_atom": 5.25, "band_gap_eV": 0.0, "states_at_fermi_level_per_eV_per_atom": 0.45, "unenhanced_sommerfeld_coefficient_mJ_per_K2_per_mol_of_atoms": 1.07, "density_g_per_cm3": 6.81, "volume_Å3_per_atom": 24.56, "magnetic_order": "antiferromagnetic", "kind_of_order_is_decided_in_this_method": true, "net_moment_μB_per_formula_unit": 0.0, "formation_energy_with_spin_orbit_eV_per_atom": -1.27, "band_gap_with_spin_orbit_eV": 0.0, "states_at_fermi_level_with_spin_orbit_per_eV_per_atom": 0.45, "dimensions_of_bonding": 3, "is_polar": false, "nearest_neighbours_Å": {"La–N": 2.46, "La–Sb": 3.18}, "neighbours": {"La1": "4 N at 2.81 Å, 2 Sb at 3.57 Å and 12 La at 3.64 to 4.06 Å", "La2": "2 N at 2.62 Å (150° apart), 2 Sb at 3.18 Å and 10 La (4 at 3.63, 4 at 4.03 and 2 at 4.06 Å) [1 more Sb at 3.95 Å]", "La3": "3 N (1 at 2.46 and 2 at 2.65 Å), 2 Sb at 3.28 Å and 8 La at 3.39 to 3.93 Å", "Sb": "8 La (2 at 3.18, 4 at 3.28 and 2 at 3.57 Å) [1 more La at 3.95 Å]", "N": "6 La at 2.46 to 2.81 Å [NLa₆ octahedron, uneven bonds, angles 83 to 100°]"}, "lowest_mixture_of_other_formulas": [{"formula": "La4N3", "space_group": "R-3m", "share_of_atoms": 0.5, "formation_energy_eV_per_atom": -1.336, "structure_is_from": "OQMD"}, {"formula": "La2SbN", "space_group": "P4/nmm", "share_of_atoms": 0.286, "formation_energy_eV_per_atom": -1.586, "structure_is_by_analogy": true}, {"formula": "La2Sb", "space_group": "I4/mmm", "share_of_atoms": 0.214, "formation_energy_eV_per_atom": -1.083, "structure_is_from": "the Materials Project"}], "energy_above_that_mixture_meV_per_atom": 85}, "notes_on_the_results": {"notes": ["The values with spin–orbit coupling rest on a further run, with no atom moved and the spins started along c. All the others leave it out. The coupling's change in the states at the Fermi level is only rough, above all near a band's edge, since its tetrahedra aren't corrected for the bands' curvature.", "The hull is built from a list of measured and predicted phases of these elements, in the same method. Most of those were relaxed by a learned potential and then loosely by DFT, which in a few left the potential's cell as it was. Unlike the crystal, the competing phases and elements weren't searched for opposed orders of spins that no one atom holds, which could lower some of them.", "Through its 4 N, La1 shares edges with 4 La, and corners with 12 La (La–N–La 95 to 175°). Through its 2 N, La2 shares corners with 10 La (La–N–La 87 to 165°). Through its 3 N, La3 shares edges with 3 La, and corners with 9 La (La–N–La 87 to 175°). That count leaves out Sb.", "Each spin is spread over several atoms or lies between them. The spin density's absolute value adds up to 0.81 μB per formula unit, and the moments within atomic spheres, without their signs, to 0.09. The state that counts as parallel spins has a net moment of 0.92 μB per formula unit. DFT often gives a metal weak moments that the real one lacks, so this one's may not be real.", "Another opposed order of its spins, which wasn't relaxed, may lie as low, and would have somewhat different moments and bands."]}, "run_times": {"relaxation_and_ground_state": ["The learned potential PET-MAD, first guess at the structure, which DFT may not use (14 atoms): 17 s on 4 vCPUs (AMD EPYC).", "r²SCAN single point, 6 runs (14 atoms): from 18 s (96 k-points, light settings) to 71 s (96 k-points, spin-polarised, light settings) on 4 vCPUs (AMD EPYC), summing to 4.2 min.", "r²SCAN single point, 7 runs: from 17 s (14 atoms, 288 k-points) to 53 s (14 atoms, 288 k-points, spin-polarised) on 16 vCPUs (AMD EPYC), summing to 4.2 min.", "r²SCAN relaxation, 5 runs (14 atoms, 108 k-points): from 13 s (6 steps) to 51 s (spin-polarised, 6 steps) on 16 vCPUs (AMD EPYC), summing to 2.8 min.", "r²SCAN single point, 21 runs (spin-polarised, light settings): from 27 s (14 atoms, 54 k-points) to 8.4 min (28 atoms, 48 k-points) on 4 vCPUs (Intel Xeon), summing to 44 min.", "r²SCAN single point, 6 runs (28 atoms, spin-polarised): from 68 s (144 k-points) to 5.5 min (162 k-points) on 16 vCPUs (Intel Xeon), summing to 16 min.", "r²SCAN relaxation (28 atoms, 60 k-points, spin-polarised, 5 steps): 4.1 min on 16 vCPUs (Intel Xeon).", "r²SCAN single point with band energies (28 atoms, 144 k-points, bands at 127 k-points, spin-polarised): 4.5 min on 16 vCPUs (Intel Xeon).", "r²SCAN single point with density of states (28 atoms, 40 k-points, 320-point k-mesh for the density of states, spin-polarised): 1.9 min on 16 vCPUs (Intel Xeon).", "r²SCAN+SOC single point with density of states (28 atoms, 40 k-points, 320-point k-mesh for the density of states): 59 min on 16 vCPUs (Intel Xeon).", "Together these used 28 vCPU-hours."]}}